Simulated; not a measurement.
{"property": "energy of a planar fault", "host": "Au", "host_structure": "fcc", "fault": "extrinsic stacking fault on (1 1 1)", "series": ["The extrinsic stacking fault on (1 1 1) in fcc crystals", "Planar faults in fcc Au"], "definition": "The energy is the excess over the perfect crystal, for each unit of the fault's area.", "method": "r²SCAN, with plane waves and PAW, in a periodic cell of 10 atoms with no vacuum, and one fault in its 24 Å. The stacking defines the structure, so none was searched for. The atoms and the cell relaxed along the normal, keeping the threefold symmetry. The plane waves faded out smoothly about a cutoff of 420 eV, with Gaussian smearing of 0.2 eV, and energies are taken to zero width. It was relaxed on 21×21×3 k-points, and its energy is on 38×38×5. The DFT code's search for lower electronic states ran on each final structure, and included magnetic ones. PBEsol, RPBE and LDA repeated it as single points on r²SCAN's structures, at 330, 330 and 330 eV. The structures were scaled by 0.990 for PBEsol, 1.018 for RPBE and 0.981 for LDA, which brings the pure host to that functional's own volume. There is no spin–orbit coupling, and no vibration or temperature. Neighbours are listed out to 3.56 Å, or to 1.22 times the nearest one's distance if that is more.", "known_errors": "Against measured intrinsic faults in eight fcc metals, three of them from compilations, the median error was 7% (11 mJ/m²) in r²SCAN, 9% in PBEsol and 21% in RPBE. Other stackings weren't checked, nor any hcp metal but Co. Cells half as long again moved 14 faults' energies by 1.2 mJ/m² (0.5%) on average, and at most by 9 (2.5%). A metal's expansion is an estimate, corrected by the finer mesh's stress and a guessed stiffness, and can differ by 0.05 Å from its relaxed structure's.", "fault_energy_mJ_per_m2": {"r2SCAN": 31.6, "PBEsol": 33.5, "RPBE": 25.6, "LDA": 34.0}, "agreement": "The methods agree on the sign. They span 8.4, or 27% of their mean size.", "at_the_fault_r2SCAN": {"energy_for_each_cell_of_the_plane_meV": 14.5, "area_of_that_cell_ang2": 7.37, "on_the_coarser_mesh_mJ_per_m2": 26.4, "expansion_along_the_normal_ang": 0.04, "before_relaxing_mJ_per_m2": 35.0, "layers_by_cubic_or_hexagonal_stacking": "cccchchccc", "nearest_inequivalent_atoms": [{"element": "Au", "height_ang": -4.79, "stacking": "cubic", "neighbours_ang": "9 Au at 2.916, 3 Au at 2.926", "bader_charge_e": 0.0}, {"element": "Au", "height_ang": -2.39, "stacking": "hexagonal", "neighbours_ang": "6 Au at 2.916, 6 Au at 2.926", "bader_charge_e": 0.0}, {"element": "Au", "height_ang": 0.0, "stacking": "cubic", "neighbours_ang": "6 Au at 2.916, 6 Au at 2.926", "bader_charge_e": 0.0}]}, "perfect_crystal_r2SCAN": {"space_group": "Fm-3m (225)", "unstrained_cell_to_which_the_indices_refer": {"a_ang": 4.124, "b_ang": 4.124, "c_ang": 4.124, "alpha": 90.0, "beta": 90.0, "gamma": 90.0}, "bulk_modulus_at_fixed_shape_and_sites_GPa": 154, "atoms": [{"element": "Au", "neighbours_ang": "12 Au at 2.916", "bader_charge_e": 0.0}]}, "structure_r2SCAN": {"space_group": "P-3m1 (164)", "cell_ang": [[2.916, 0.0, 0.0], [1.458, 2.526, 0.0], [0.0, 0.0, 23.859]], "atoms_ang": ["Au 0.000 0.000 -0.021", "Au 2.916 1.684 2.360", "Au 1.458 0.842 4.742", "Au 0.000 0.000 7.123", "Au 2.916 1.684 9.516", "Au 0.000 0.000 11.909", "Au 1.458 0.842 14.301", "Au 0.000 0.000 16.694", "Au 2.916 1.684 19.076", "Au 1.458 0.842 21.457"]}, "run_times": ["r²SCAN relaxation of the perfect crystal, in the DFT code (1 atoms): 12 s on 8 vCPUs (AMD EPYC).", "r²SCAN relaxation of a fault, with single points of it and of the perfect crystal, in the DFT code (10 atoms): 167 s on 16 vCPUs (AMD EPYC).", "PBEsol search for the perfect crystal's volume, in the DFT code (1 atoms): 5 s on 8 vCPUs (AMD EPYC).", "PBEsol single points on r²SCAN's structures, in the DFT code (10 atoms): 71 s on 16 vCPUs (AMD EPYC).", "RPBE search for the perfect crystal's volume, in the DFT code (1 atoms): 5 s on 8 vCPUs (AMD EPYC).", "RPBE single points on r²SCAN's structures, in the DFT code (10 atoms): 83 s on 16 vCPUs (AMD EPYC).", "LDA search for the perfect crystal's volume, in the DFT code (1 atoms): 4 s on 8 vCPUs (AMD EPYC).", "LDA single points on r²SCAN's structures, in the DFT code (10 atoms): 64 s on 16 vCPUs (AMD EPYC)."]}